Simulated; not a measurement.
{"formula": "La3MgAg4", "space_group": "P4/mmm", "property": "relaxed structure and formation energy", "method": {"name": "r²SCAN", "program": "dft", "known_error": "On alloys and other crystals with few anions or none in our tests, it missed measured formation enthalpies by 0.05 eV per atom and volumes by 1.5% on average. Its competing phases and elements may have used any of our builds. Put on one zero, their energies agreed within 0.13 meV per atom in nine of ten, but about one magnetic run in fifty ended in another state."}, "notes": ["The hull is built from a list of measured and predicted phases of these elements, in the same method. Most of those were relaxed by a learned potential and then loosely by DFT, which in a few left the potential's cell as it was.", "In our tests the cohesive energies of 22 transition metals missed by 0.4 eV per atom on average, and a compound carries its elements' errors in proportion.", "The states at the Fermi level are averaged over about 0.1 eV.", "A label such as La1 counts that element's sites, in the structure's order.", "The formation energy is relative to double hcp La, hcp Mg and fcc Ag.", "Our list of phases has no other structure of this formula, so none was compared."], "structure": {"cell": {"a": 5.221, "c": 7.497}, "sites": [["Mg", "1a", 0, 0, 0], ["La", "1b", 0, 0, 0.5], ["La", "1c", 0.5, 0.5, 0], ["La", "1d", 0.5, 0.5, 0.5], ["Ag", "4i", 0, 0.5, 0.2324]], "relaxed_in": "r²SCAN", "before_relaxation": {"source": "a guess, made by putting other elements into a known structure and scaling its cell", "space_group": "P4/mmm", "cell": {"a": 5.262, "c": 7.439}, "sites": [["Mg", "1a", 0, 0, 0], ["La", "1b", 0, 0, 0.5], ["La", "1c", 0.5, 0.5, 0], ["La", "1d", 0.5, 0.5, 0.5], ["Ag", "4i", 0, 0.5, 0.2571]]}}, "values": {"formation_energy_eV_per_atom": -0.221, "energy_above_hull_meV_per_atom": 59, "cohesive_energy_eV_per_atom": 3.34, "band_gap_eV": 0.0, "states_at_fermi_level_per_eV_per_atom": 0.91, "unenhanced_sommerfeld_coefficient_mJ_per_K2_per_mol_of_atoms": 2.15, "density_g_per_cm3": 7.09, "volume_Å3_per_atom": 25.55, "magnetic_order": "none", "dimensions_of_bonding": 3, "is_polar": false, "nearest_neighbours_Å": {"La–Ag": 3.14, "Mg–Ag": 3.14}, "neighbours": {"Mg": "8 Ag at 3.14 Å and 6 La (4 at 3.69 and 2 at 3.75 Å)", "La1": "8 Ag at 3.29 Å, 4 La at 3.69 Å and 2 Mg at 3.75 Å", "La2": "8 Ag at 3.14 Å, 4 Mg at 3.69 Å and 2 La at 3.75 Å", "La3": "8 Ag at 3.29 Å and 6 La (4 at 3.69 and 2 at 3.75 Å)", "Ag": "2 Mg at 3.14 Å, 6 La (2 at 3.14 and 4 at 3.29 Å) and 5 Ag (1 at 3.48 and 4 at 3.69 Å)"}, "lowest_mixture_of_other_formulas": [{"formula": "LaAg2", "space_group": "Imma", "share_of_atoms": 0.375, "formation_energy_eV_per_atom": -0.3, "structure_is_from": "the Materials Project"}, {"formula": "LaMgAg", "space_group": "P-62m", "share_of_atoms": 0.375, "formation_energy_eV_per_atom": -0.268, "structure_is_from": "the Materials Project"}, {"formula": "LaAg", "space_group": "Pnma", "share_of_atoms": 0.25, "formation_energy_eV_per_atom": -0.268, "structure_is_by_analogy": true}], "energy_above_that_mixture_meV_per_atom": 59}, "notes_on_the_results": {"notes": ["DFT reaches this structure both by itself and after a learned potential has taken the relaxation's first steps. No distortion of lower symmetry was looked for, except any that an order of spins or orbitals brings, so the crystal may be unstable against one.", "Weak moments appear on a coarse mesh of k-points, but the finest leaves only a net 0.09 μB in its cell of 8 atoms, which counts as a trace."]}, "run_times": {"relaxation_and_ground_state": ["The learned potential PET-MAD, first guess at the structure, which DFT may not use (8 atoms): 13 s on 4 vCPUs (AMD EPYC).", "r²SCAN single point, 15 runs: from 8 s (8 atoms, 150 k-points, light settings) to 69 s (16 atoms, 100 k-points, spin-polarised, light settings) on 4 vCPUs (AMD EPYC), summing to 6.8 min.", "r²SCAN single point, 2 runs (16 atoms, spin-polarised, light settings): 19 s (96 k-points) and 23 s (75 k-points) on 16 vCPUs (AMD EPYC).", "r²SCAN relaxation, 4 runs (8 atoms, 5 steps): from 15 s (490 k-points) to 39 s (490 k-points, spin-polarised) on 16 vCPUs (AMD EPYC), summing to 1.8 min.", "r²SCAN relaxation, 2 runs (8 atoms, 72 k-points, spin-polarised, 6 steps): 30 to 31 s each on 4 vCPUs (AMD EPYC).", "r²SCAN single point with band energies (8 atoms, 216 k-points, bands at 123 k-points): 8 s on 16 vCPUs (AMD EPYC).", "Together these used 74 vCPU-minutes."]}}